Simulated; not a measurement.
{"formula": "Pd5In2Sn", "space_group": "I4/mmm", "property": "orbital make-up of the electronic states", "method": {"name": "r²SCAN, with Löwdin's projections of the states", "program": "our DFT code", "known_error": "In our tests on 61 crystals, our DFT code and VASP agreed within 0.05 eV on a centre and 1 point on a share nine times in ten, but another choice of orbitals often changes a share by 10 to 60% of itself, and typically moves a centre by 0.1 eV, or by 0.3 for an early metal's d and 0.7 for a metal's p."}, "notes": ["Our DFT code projects the states on free atoms' orbitals, made orthogonal by Löwdin's method, and our own script averages over energy, so counts and shares are approximate.", "A shell's centre is the mean energy of the middle 80% of its filled states, over all its element's atoms, and its marks are the means around their 10% and 90% points. Its count includes its share of the bonds, so a formally empty shell has one too.", "Energies are from the Fermi level, and states are counted down to −12 eV, or −17 for In 5s, In 5p, Sn 5s and Sn 5p. A shell may have gaps between its marks, so its centre is a mean and needn't be a level. Weight in a distant band can pull a mark far out, and the centre too.", "Densities of states are of both spins, and are converged to about 5%, except beside narrow peaks and in dips. Those at the Fermi level are averaged over about 0.1 eV, so beside a steep edge they take in its tail.", "The rest of the states lies in shells that aren't named, such as most elements' outer s, or in no orbital, as between the atoms. Most metals' empty p shells aren't projected on, so their neighbours' counts and shares take in part of that weight.", "These states are calculated without spin–orbit coupling, which would split In 5p and Sn 5p."], "values": {"filled_shells": {"Pd 4d": {"electrons_per_atom": 9.4, "centre_eV": -3.03, "lower_mark_eV": -4.7, "upper_mark_eV": -1.3}, "In 5s": {"electrons_per_atom": 1.0, "centre_eV": -6.75, "lower_mark_eV": -9.0, "upper_mark_eV": -2.6}, "In 5p": {"electrons_per_atom": 2.1, "centre_eV": -3.96, "lower_mark_eV": -7.8, "upper_mark_eV": -0.7}, "Sn 5s": {"electrons_per_atom": 1.3, "centre_eV": -8.06, "lower_mark_eV": -9.6, "upper_mark_eV": -2.1}, "Sn 5p": {"electrons_per_atom": 2.6, "centre_eV": -3.86, "lower_mark_eV": -6.1, "upper_mark_eV": -0.5}}, "states_at_the_fermi_level_per_eV_per_atom": 0.38, "mean_states_per_eV_per_atom_in_ranges_from_the_fermi_level": {"−1.5 to 0 eV": 0.67, "−0.3 to 0 eV": 0.42, "0 to 0.3 eV": 0.37, "0 to 1.5 eV": 0.31}, "shares_at_the_fermi_level_percent": {"Pd 4d": 46, "In 5p": 20, "Sn 5p": 16, "In 5s": 5, "Sn 5s": 3, "the rest": 11}, "states_at_the_fermi_level_per_eV_per_atom_of_its_element": {"Pd 4d": 0.28, "In 5s": 0.071, "In 5p": 0.3, "Sn 5s": 0.1, "Sn 5p": 0.49}}, "structure": {"cell": {"a": 4.615, "c": 12.628}, "sites": [["Pd", "2a", 0, 0, 0], ["Pd", "8g", 0, 0.5, 0.1249], ["In", "4e", 0, 0, 0.2403], ["Sn", "2b", 0, 0, 0.5]], "relaxed_in": "r²SCAN", "starting_structure": "a calculated one from the Alexandria database"}, "ground_state": {"method": "r²SCAN", "program": "our DFT code", "energy_above_hull_meV_per_atom": 68, "magnetic_order": "none"}, "notes_on_the_results": {"notes": ["Within 1.5 eV of the Fermi level the density of states, per eV and atom and averaged over about 0.1 eV, is highest (2.54) at the lower end of that range. Within 1.5 eV of the Fermi level it is lowest (0.24) at the upper end of that range."]}, "run_times": {"this_property": ["Our DFT code, r²SCAN single point with density of states (8 atoms, 8×8×8 k-mesh, 15×15×15 k-mesh for the density of states): 11 s on 16 vCPUs (AMD EPYC)."]}}